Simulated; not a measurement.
{"formula": "CaRuGa", "space_group": "P4/nmm", "property": "orbital make-up of the electronic states", "method": {"name": "r²SCAN, with Löwdin's projections of the states", "program": "our DFT code", "known_error": "In our tests on 61 crystals, our DFT code and VASP agreed within 0.05 eV on a centre and 1 point on a share nine times in ten, but another choice of orbitals often changes a share by 10 to 60% of itself, and typically moves a centre by 0.1 eV, or by 0.3 for an early metal's d and 0.7 for a metal's p."}, "notes": ["Our DFT code projects the states on free atoms' orbitals, made orthogonal by Löwdin's method, and our own script averages over energy, so counts and shares are approximate.", "A shell's centre is the mean energy of the middle 80% of its filled states, over all its element's atoms, and its marks are the means around their 10% and 90% points. Its count includes its share of the bonds, so a formally empty shell has one too.", "Energies are from the Fermi level, and states are counted down to −12 eV, or −17 for Ga 4s and Ga 4p. A shell may have gaps between its marks, so its centre is a mean and needn't be a level. Weight in a distant band can pull a mark far out, and the centre too.", "Densities of states are of both spins, and are converged to about 5%, except beside narrow peaks and in dips. Those at the Fermi level are averaged over about 0.1 eV, so beside a steep edge they take in its tail.", "The rest of the states lies in shells that aren't named, such as most elements' outer s, or in no orbital, as between the atoms. Most metals' empty p shells aren't projected on, so their neighbours' counts and shares take in part of that weight.", "The empty d shell of Ca is projected on for the shares, and not for the counts.", "The d shell of Ca is wide enough to take in part of the neighbours' states, so its weight at the Fermi level can be too high."], "structure": {"origin_choice": 2, "cell": {"a": 4.498, "c": 6.352}, "sites": [["Ca", "2c", 0.25, 0.25, 0.3115], ["Ru", "2a", 0.75, 0.25, 0], ["Ga", "2c", 0.25, 0.25, 0.8359]], "relaxed_in": "r²SCAN", "starting_structure": "a calculated one from the Open Quantum Materials Database"}, "values": {"filled_shells": {"Ru 4d": {"electrons_per_atom": 7.7, "centre_eV": -1.68, "lower_mark_eV": -3.6, "upper_mark_eV": -0.4}, "Ga 4s": {"electrons_per_atom": 1.3, "centre_eV": -6.49, "lower_mark_eV": -7.6, "upper_mark_eV": -3.4}, "Ga 4p": {"electrons_per_atom": 2.4, "centre_eV": -2.38, "lower_mark_eV": -3.7, "upper_mark_eV": -0.8}}, "states_at_the_fermi_level_per_eV_per_atom": 0.53, "mean_states_per_eV_per_atom_in_ranges_from_the_fermi_level": {"−1.5 to 0 eV": 1.0, "−0.3 to 0 eV": 0.71, "0 to 0.3 eV": 0.46, "0 to 1.5 eV": 0.45}, "shares_at_the_fermi_level_percent": {"Ru 4d": 47, "Ga 4p": 26, "Ca 3d": 17, "Ga 4s": 3, "the rest": 6}, "states_at_the_fermi_level_per_eV_per_atom_of_its_element": {"Ca 3d": 0.28, "Ru 4d": 0.74, "Ga 4s": 0.046, "Ga 4p": 0.42}}, "ground_state": {"method": "r²SCAN", "program": "our DFT code", "energy_above_hull_meV_per_atom": 2, "magnetic_order": "none"}, "notes_on_the_results": {"notes": ["Within 1.5 eV of the Fermi level the density of states, per eV and atom and averaged over about 0.1 eV, is highest (1.40) at −0.40 eV. It stays above half of that from −2.73 to −0.12 eV, which reaches beyond those 1.5 eV. Within 1.5 eV of the Fermi level it is lowest (0.33) at +0.90 eV."]}, "run_times": {"this_property": ["Our DFT code, r²SCAN single point with density of states, 2 runs (6 atoms, 384 k-points, 2,475-point k-mesh for the density of states): 26 to 30 s each on 4 vCPUs (AMD EPYC).", "Of these, the runs added for the analysis of the shells (methods run: r²SCAN) used 1.7 vCPU-minutes.", "Of these, the runs added for the analysis of the Fermi level (methods run: r²SCAN) used 2.0 vCPU-minutes.", "A calculation may also rest on runs that weren't added for it."]}}